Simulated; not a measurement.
{"formula": "Sc2ZrTiO", "space_group": "P4/mmm", "property": "orbital make-up of the electronic states", "method": {"name": "r²SCAN, with Löwdin's projections of the states", "program": "our DFT code", "known_error": "In our tests on 61 crystals, our DFT code and VASP agreed within 0.05 eV on a centre and 1 point on a share nine times in ten, but another choice of orbitals often changes a share by 10 to 60% of itself, and typically moves a centre by 0.1 eV, or by 0.3 for an early metal's d and 0.7 for a metal's p."}, "notes": ["Our DFT code projects the states on free atoms' orbitals, made orthogonal by Löwdin's method, and our own script averages over energy, so counts and shares are approximate.", "A shell's centre is the mean energy of the middle 80% of its filled states, over all its element's atoms, and its marks are the means around their 10% and 90% points. Its count includes its share of the bonds, so a formally empty shell has one too.", "What a shell has below the lowest energy that is counted, as in the 2s bands of N, O and F, is left out, so its count can be short.", "Energies are from the Fermi level, and states are counted down to −12 eV. A shell may have gaps between its marks, so its centre is a mean and needn't be a level. Weight in a distant band can pull a mark far out, and the centre too.", "Densities of states are of both spins, and are converged to about 5%, except beside narrow peaks and in dips. Those at the Fermi level are averaged over about 0.1 eV, so beside a steep edge they take in its tail.", "The rest of the states lies in shells that aren't named, such as most elements' outer s, or in no orbital, as between the atoms. Most metals' empty p shells aren't projected on, so their neighbours' counts and shares take in part of that weight.", "The d shell of Sc is wide enough to take in part of the neighbours' states, so its weight in the filled states and at the Fermi level can be too high.", "The remaining notes are on the crystal's structure and ground state.", "r²SCAN can give a metal moments that are too large, or that the real one lacks, and can choose the wrong order."], "structure": {"cell": {"a": 4.366, "c": 4.632}, "sites": [["Sc", "2e", 0, 0.5, 0.5], ["Zr", "1a", 0, 0, 0], ["Ti", "1c", 0.5, 0.5, 0], ["O", "1b", 0, 0, 0.5]], "relaxed_in": "r²SCAN", "starting_structure": "a calculated one from the Alexandria database"}, "values": {"filled_shells": {"Sc 3d": {"electrons_per_atom": 1.8, "centre_eV": -1.48, "lower_mark_eV": -5.8, "upper_mark_eV": -0.3}, "Zr 4d": {"electrons_per_atom": 3.2, "centre_eV": -1.2, "lower_mark_eV": -4.7, "upper_mark_eV": -0.3}, "Ti 3d": {"electrons_per_atom": 2.8, "centre_eV": -0.83, "lower_mark_eV": -1.7, "upper_mark_eV": -0.2}, "O 2p": {"electrons_per_atom": 4.9, "centre_eV": -6.52, "lower_mark_eV": -7.2, "upper_mark_eV": -5.7}}, "states_at_the_fermi_level_per_eV_per_atom": 0.78, "mean_states_per_eV_per_atom_in_ranges_from_the_fermi_level": {"−1.5 to 0 eV": 1.08, "−0.3 to 0 eV": 0.9, "0 to 0.3 eV": 0.62, "0 to 1.5 eV": 0.82}, "shares_at_the_fermi_level_percent": {"Ti 3d": 39, "Zr 4d": 23, "Sc 3d": 23, "the rest": 14}, "states_at_the_fermi_level_per_eV_per_atom_of_its_element": {"Sc 3d": 0.46, "Zr 4d": 0.91, "Ti 3d": 1.52, "O 2p": 0.018}}, "ground_state": {"method": "r²SCAN", "program": "our DFT code", "energy_above_hull_meV_per_atom": 73, "magnetic_order": "antiferromagnetic"}, "notes_on_the_results": {"notes": ["Within 1.5 eV of the Fermi level the density of states, per eV and atom and averaged over about 0.1 eV, is highest (1.54) at −0.45 eV. It stays above half of that from −1.48 to −0.12 eV. Within 1.5 eV of the Fermi level it is lowest (0.44) at +0.25 eV."]}, "run_times": {"this_property": ["Our DFT code, r²SCAN single point with density of states (10 atoms, 256 k-points, 1,575-point k-mesh for the density of states, spin-polarised): 22 s on 16 vCPUs (AMD EPYC)."]}}